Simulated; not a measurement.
{"material": "β-Al₀.₇₅Ga₁.₂₅O₃/β-Al₀.₅In₀.₂₅Ga₁.₂₅O₃ on β-Al₀.₂₅Ga₁.₇₅O₃(−201)", "family": "junctions of β-Ga₂O₃'s alloys", "design": {"substrate": "beta-Al0.25Ga1.75O3", "face": "-201", "first": "beta-Al0.75Ga1.25O3", "second": "beta-Al0.5In0.25Ga1.25O3"}, "junction": "β-Al₀.₇₅Ga₁.₂₅O₃/β-Al₀.₅In₀.₂₅Ga₁.₂₅O₃ on β-Al₀.₂₅Ga₁.₇₅O₃(−201)", "structure": "β-gallia", "substrate": "β-Al₀.₂₅Ga₁.₇₅O₃", "face": "(−201)", "method": {"program": "dft", "version": "0.2.0 for most permittivities and relaxations of superlattices", "settings": "PAW at 520 eV. Each layer is relaxed in r²SCAN as a strained bulk crystal. Its band edges are those of a dielectric-dependent hybrid, which is PBE0 with its share of exact exchange set once to the inverse of the layer's electronic permittivity in r²SCAN. r²SCAN adds the shifts from a finer k-mesh and from spin–orbit coupling. The potentials at the atoms of an r²SCAN superlattice line up the two layers, whose middles are held while the interfaces relax, and the barriers are the mean of its two interfaces'."}, "check_against_measurements": {"summary": "The barrier for electrons was compared with 10 measured junctions of β-(Al,Ga)₂O₃ on β-Ga₂O₃ (Bhuiyan et al., 2020, 2021 and 2023; Wakabayashi et al., 2018), each a valence offset from photoemission plus measured gaps, with up to 52% Al, which was rounded to eighths. Its mean error was 0.07 eV in a value and 0.12 eV in a change between two junctions, but nine of the ten come from one laboratory and are uncertain by 0.15 to 0.2 eV, and four are on (100), which isn't offered here since its calculated value depends by up to 0.2 eV on where the alloy's cell is cut. The barrier for holes, on which the type of alignment rests, failed its check, and the face's effect, alloys with In or more Al, other substrates and the gaps are unchecked.", "properties": {"barrier for electrons": {"bar": "met", "least_change_taken_as_resolved": "0.2 eV"}}, "failed": {"barrier for holes": "an error in a change of 0.133 eV, against a bar of 0.06 and 0.125 for predicting no change"}}, "warnings": "An alloy is one small ordered cell, the interfaces are undoped, and the atoms don't vibrate. Whether a layer could be grown, or would relax its strain, separate or take another structure, is untested.", "definitions": "The barrier for electrons is the second layer's conduction edge less the first's, and that for holes is the first's valence edge less the second's. Of the four methods, the last is the result, and the only one that the check against measurements speaks of. The substrate only sets the lattice in the plane. Strain is positive under tension, against a lattice that in an alloy is interpolated linearly between calculated ones.", "barriers_from_the_first_layer_into_the_second_eV": {"r²SCAN": {"electrons": -0.292, "holes": -0.158}, "HSE06": {"electrons": -0.3, "holes": -0.174}, "dielectric-dependent hybrid": {"electrons": -0.343, "holes": -0.246}, "that hybrid with spin–orbit coupling": {"electrons": -0.343, "holes": -0.245}}, "calculated_alignment": "straddling (type I)", "layers": [{"material": "β-Al₀.₇₅Ga₁.₂₅O₃", "is_an_ordered_model_of_an_alloy": true, "strains_along_the_cell_vectors_in_the_plane_percent": [0.94, 1.07], "principal_strains_in_the_plane_percent": [0.94, 1.07], "strain_along_the_growth_percent": -0.78, "mean_bonds_A": {"Al–O": 1.947, "Ga–O": 1.998, "Ga–O in tetrahedra": 1.848}, "electronic_permittivity_r2scan": 3.47, "share_of_exact_exchange": 0.289, "orbitals_of_the_edges_r2scan": {"valence": {"O 2p": 0.984, "Ga 3d": 0.01}, "conduction": {"O 2s": 0.307, "O 2p": 0.051, "Al 3s": 0.136, "Ga 4s": 0.497, "Ga 4p": 0.008}}, "gap_eV": {"r²SCAN": 3.55, "HSE06": 4.679, "dielectric-dependent hybrid": 5.817, "that hybrid with spin–orbit coupling": 5.817}, "structure_before_relaxing_A": {"symbols": ["O", "O", "O", "O", "O", "O", "O", "O", "O", "O", "O", "O", "Al", "Al", "Al", "Ga", "Ga", "Ga", "Ga", "Ga"], "cell": [[14.667511, 0.0, 0.0], [0.0, 3.023, 0.0], [3.365011, 0.0, 4.605202]], "positions": [[3.267687, 0.0, 0.999329], [10.601443, 1.5115, 0.999329], [12.987674, 0.0, 1.013145], [5.653919, 1.5115, 1.013145], [8.166814, 0.0, 1.220379], [15.500569, 1.5115, 1.220379], [9.865709, 0.0, 3.384824], [2.531953, 1.5115, 3.384824], [5.044848, 0.0, 3.592058], [12.378604, 1.5115, 3.592058], [14.764835, 0.0, 3.605873], [7.43108, 1.5115, 3.605873], [5.007144, 0.0, 0.027631], [12.3409, 1.5115, 0.027631], [13.025378, 0.0, 4.577571], [5.691623, 1.5115, 4.577571], [14.642965, 0.0, 1.773003], [7.309209, 1.5115, 1.773003], [3.389558, 0.0, 2.832199], [10.723313, 1.5115, 2.832199]]}, "structure_after_relaxing_A": {"symbols": ["O", "O", "O", "O", "O", "O", "O", "O", "O", "O", "O", "O", "Al", "Al", "Al", "Ga", "Ga", "Ga", "Ga", "Ga"], "cell": [[14.667511, 0.0, 0.0], [0.0, 3.023, 0.0], [3.429811, 0.0, 4.596827]], "positions": [[3.347601, -0.0, 0.991423], [10.632115, 1.5115, 0.97944], [12.961628, 0.0, 0.961731], [5.696074, 1.5115, 0.949573], [8.246732, -0.0, 1.173102], [15.502372, 1.5115, 1.213389], [9.895882, 0.0, 3.41426], [2.504552, 1.5115, 3.422813], [5.081046, -0.0, 3.57929], [12.450302, 1.5115, 3.633553], [14.778926, 0.0, 3.632994], [7.526791, 1.5115, 3.603561], [5.028782, -0.0, 0.011759], [12.298306, 1.5115, 0.017785], [13.108822, 0.0, 4.589308], [5.770012, 1.5115, 4.580142], [14.610329, 0.0, 1.768744], [7.355669, 1.5115, 1.738221], [3.393402, -0.0, 2.85734], [10.78388, 1.5115, 2.849846]]}}, {"material": "β-Al₀.₅In₀.₂₅Ga₁.₂₅O₃", "is_an_ordered_model_of_an_alloy": true, "strains_along_the_cell_vectors_in_the_plane_percent": [-1.28, -1.02], "principal_strains_in_the_plane_percent": [-1.28, -1.02], "strain_along_the_growth_percent": 0.97, "mean_bonds_A": {"In–O": 2.127, "Al–O": 1.948, "Ga–O": 1.989, "Ga–O in tetrahedra": 1.842}, "electronic_permittivity_r2scan": 3.59, "share_of_exact_exchange": 0.279, "orbitals_of_the_edges_r2scan": {"valence": {"O 2p": 0.977, "Ga 4p": 0.007, "Ga 3d": 0.005}, "conduction": {"O 2s": 0.295, "O 2p": 0.067, "In 5s": 0.135, "Al 3s": 0.075, "Ga 4s": 0.413, "Ga 4p": 0.01}}, "gap_eV": {"r²SCAN": 3.1, "HSE06": 4.206, "dielectric-dependent hybrid": 5.228, "that hybrid with spin–orbit coupling": 5.229}, "structure_before_relaxing_A": {"symbols": ["O", "O", "O", "O", "O", "O", "O", "O", "O", "O", "O", "O", "In", "Al", "Ga", "Al", "Ga", "Ga", "Ga", "Ga"], "cell": [[14.667511, 0.0, 0.0], [0.0, 3.023, 0.0], [3.457756, 0.0, 4.72418]], "positions": [[3.287813, 0.0, 1.025147], [10.621568, 1.5115, 1.025147], [13.008078, 0.0, 1.039319], [5.674323, 1.5115, 1.039319], [8.191391, 0.0, 1.251908], [15.525147, 1.5115, 1.251908], [9.933876, 0.0, 3.472272], [2.600121, 1.5115, 3.472272], [5.117189, 0.0, 3.68486], [12.450945, 1.5115, 3.68486], [14.837455, 0.0, 3.699033], [7.503699, 1.5115, 3.699033], [5.0077, 0.0, 0.028345], [12.341456, 1.5115, 0.028345], [13.117567, 0.0, 4.695834], [5.783811, 1.5115, 4.695834], [14.678671, 0.0, 1.818809], [7.344916, 1.5115, 1.818809], [3.446596, 0.0, 2.90537], [10.780352, 1.5115, 2.90537]]}, "structure_after_relaxing_A": {"symbols": ["O", "O", "O", "O", "O", "O", "O", "O", "O", "O", "O", "O", "In", "Al", "Ga", "Al", "Ga", "Ga", "Ga", "Ga"], "cell": [[14.667511, 0.0, 0.0], [0.0, 3.023, 0.0], [3.439993, 0.0, 4.737044]], "positions": [[3.098804, 0.0, 1.061954], [10.718023, 1.5115, 0.958293], [12.983011, -0.0, 0.978063], [5.705555, 1.5115, 1.235584], [8.26541, -0.0, 1.253423], [15.469833, 1.5115, 1.245042], [10.077131, -0.0, 3.390118], [2.526443, 1.5115, 3.52062], [4.987344, 0.0, 3.81567], [12.537093, 1.5115, 3.671356], [14.889717, -0.0, 3.702381], [7.310435, 1.5115, 3.696015], [5.006204, -0.0, 0.006218], [12.367485, 1.5115, -0.025958], [13.173468, -0.0, 4.705143], [5.625063, 1.5115, 4.754025], [14.620919, 0.0, 1.835003], [7.400255, 1.5115, 1.846766], [3.378097, 0.0, 2.920159], [10.934757, 1.5115, 2.800563]]}}], "superlattice": {"thicknesses_A": {"β-Al₀.₅In₀.₂₅Ga₁.₂₅O₃": 14.2, "β-Al₀.₇₅Ga₁.₂₅O₃": 13.8}, "atoms_held": [1, 4, 7, 10, 13, 16, 19, 22, 25, 28, 31, 34, 37, 40, 43, 46, 49, 52, 55, 58, 61, 64, 67, 70, 73, 76, 79, 82, 85, 88, 91, 94, 97, 100, 103, 106, 109, 112, 115, 118], "structure_before_relaxing_A": {"symbols": ["O", "O", "O", "O", "O", "O", "O", "O", "O", "O", "O", "O", "O", "O", "O", "O", "O", "O", "O", "O", "O", "O", "O", "O", "O", "O", "O", "O", "O", "O", "O", "O", "O", "O", "O", "O", "In", "In", "In", "Al", "Al", "Al", "Ga", "Ga", "Ga", "Al", "Al", "Al", "Ga", "Ga", "Ga", "Ga", "Ga", "Ga", "Ga", "Ga", "Ga", "Ga", "Ga", "Ga", "O", "O", "O", "O", "O", "O", "O", "O", "O", "O", "O", "O", "O", "O", "O", "O", "O", "O", "O", "O", "O", "O", "O", "O", "O", "O", "O", "O", "O", "O", "O", "O", "O", "O", "O", "O", "Al", "Al", "Al", "Al", "Al", "Al", "Al", "Al", "Al", "Ga", "Ga", "Ga", "Ga", "Ga", "Ga", "Ga", "Ga", "Ga", "Ga", "Ga", "Ga", "Ga", "Ga", "Ga"], "cell": [[14.667511, 0.0, 0.0], [0.0, 3.023, 0.0], [5.941901, 0.0, 28.001613]], "positions": [[3.098804, 0.0, 1.061954], [6.538797, 0.0, 5.798998], [9.97879, 0.0, 10.536042], [10.718023, 1.5115, 0.958293], [14.158016, 1.5115, 5.695337], [2.930498, 1.5115, 10.432381], [12.983011, 0.0, 0.978063], [1.755493, 0.0, 5.715107], [5.195486, 0.0, 10.452151], [5.705555, 1.5115, 1.235584], [9.145548, 1.5115, 5.972628], [12.585541, 1.5115, 10.709672], [8.26541, 0.0, 1.253423], [11.705403, 0.0, 5.990467], [15.145396, 0.0, 10.727511], [0.802322, 1.5115, 1.245042], [4.242315, 1.5115, 5.982086], [7.682308, 1.5115, 10.71913], [10.077131, 0.0, 3.390118], [13.517124, 0.0, 8.127162], [16.957117, 0.0, 12.864206], [2.526443, 1.5115, 3.52062], [5.966436, 1.5115, 8.257664], [9.406429, 1.5115, 12.994708], [4.987344, 0.0, 3.81567], [8.427337, 0.0, 8.552714], [11.86733, 0.0, 13.289758], [12.537093, 1.5115, 3.671356], [15.977086, 1.5115, 8.4084], [4.749568, 1.5115, 13.145444], [14.889717, 0.0, 3.702381], [3.662199, 0.0, 8.439425], [7.102192, 0.0, 13.176469], [7.310435, 1.5115, 3.696015], [10.750428, 1.5115, 8.433059], [14.190421, 1.5115, 13.170103], [5.006204, 0.0, 0.006218], [8.446197, 0.0, 4.743262], [11.88619, 0.0, 9.480306], [18.309386, 1.5115, 27.975655], [1.139967, 1.5115, 4.711086], [4.57996, 1.5115, 9.44813], [13.173468, 0.0, 4.705143], [16.613461, 0.0, 9.442187], [5.385943, 0.0, 14.179231], [5.625063, 1.5115, 4.754025], [9.065056, 1.5115, 9.491069], [12.505049, 1.5115, 14.228113], [14.620919, 0.0, 1.835003], [3.393401, 0.0, 6.572047], [6.833394, 0.0, 11.309091], [7.400255, 1.5115, 1.846766], [10.840248, 1.5115, 6.58381], [14.280241, 1.5115, 11.320854], [3.378097, 0.0, 2.920159], [6.81809, 0.0, 7.657203], [10.258083, 0.0, 12.394247], [10.934757, 1.5115, 2.800563], [14.37475, 1.5115, 7.537607], [3.147232, 1.5115, 12.274651], [13.66758, 0.0, 15.202555], [17.097391, 0.0, 19.799382], [5.859691, 0.0, 24.396209], [6.284583, 1.5115, 15.190572], [9.714394, 1.5115, 19.787399], [13.144205, 1.5115, 24.384226], [8.614096, 0.0, 15.172863], [12.043907, 0.0, 19.76969], [15.473718, 0.0, 24.366517], [16.016053, 1.5115, 15.160705], [4.778353, 1.5115, 19.757532], [8.208164, 1.5115, 24.354359], [3.8992, 0.0, 15.384234], [7.329011, 0.0, 19.981061], [10.758822, 0.0, 24.577888], [11.15484, 1.5115, 15.424521], [14.584651, 1.5115, 20.021348], [18.014462, 1.5115, 24.618175], [5.54835, 0.0, 17.625392], [8.978161, 0.0, 22.222219], [12.407972, 0.0, 26.819046], [12.824531, 1.5115, 17.633945], [16.254342, 1.5115, 22.230772], [19.684153, 1.5115, 26.827599], [15.401025, 0.0, 17.790422], [18.830836, 0.0, 22.387249], [7.593136, 0.0, 26.984076], [8.10277, 1.5115, 17.844685], [11.532581, 1.5115, 22.441512], [14.962392, 1.5115, 27.038339], [10.431394, 0.0, 17.844126], [13.861205, 0.0, 22.440953], [17.291016, 0.0, 27.03778], [17.84677, 1.5115, 17.814693], [6.60907, 1.5115, 22.41152], [10.038881, 1.5115, 27.008347], [15.348761, 0.0, 14.222891], [4.111061, 0.0, 18.819718], [7.540872, 0.0, 23.416545], [7.950774, 1.5115, 14.228917], [11.380585, 1.5115, 18.825744], [14.810396, 1.5115, 23.422571], [8.76129, 0.0, 18.80044], [12.191101, 0.0, 23.397267], [15.620912, 0.0, 27.994094], [16.089991, 1.5115, 18.791274], [19.519802, 1.5115, 23.388101], [8.282102, 1.5115, 27.984928], [10.262797, 0.0, 15.979876], [13.692608, 0.0, 20.576703], [17.122419, 0.0, 25.17353], [17.675648, 1.5115, 15.949353], [6.437948, 1.5115, 20.54618], [9.867759, 1.5115, 25.143007], [13.713381, 0.0, 17.068472], [17.143192, 0.0, 21.665299], [5.905492, 0.0, 26.262126], [6.436348, 1.5115, 17.060978], [9.866159, 1.5115, 21.657805], [13.29597, 1.5115, 26.254632]]}, "structure_after_relaxing_A": {"symbols": ["O", "O", "O", "O", "O", "O", "O", "O", "O", "O", "O", "O", "O", "O", "O", "O", "O", "O", "O", "O", "O", "O", "O", "O", "O", "O", "O", "O", "O", "O", "O", "O", "O", "O", "O", "O", "In", "In", "In", "Al", "Al", "Al", "Ga", "Ga", "Ga", "Al", "Al", "Al", "Ga", "Ga", "Ga", "Ga", "Ga", "Ga", "Ga", "Ga", "Ga", "Ga", "Ga", "Ga", "O", "O", "O", "O", "O", "O", "O", "O", "O", "O", "O", "O", "O", "O", "O", "O", "O", "O", "O", "O", "O", "O", "O", "O", "O", "O", "O", "O", "O", "O", "O", "O", "O", "O", "O", "O", "Al", "Al", "Al", "Al", "Al", "Al", "Al", "Al", "Al", "Ga", "Ga", "Ga", "Ga", "Ga", "Ga", "Ga", "Ga", "Ga", "Ga", "Ga", "Ga", "Ga", "Ga", "Ga"], "cell": [[14.667511, 0.0, 0.0], [0.0, 3.023, 0.0], [5.941901, 0.0, 28.001613]], "positions": [[3.148295, 0.0, 1.114468], [6.538797, 0.0, 5.798998], [9.989121, 0.0, 10.538559], [10.678141, 1.5115, 0.984409], [14.158016, 1.5115, 5.695337], [2.911887, 1.5115, 10.484379], [12.945931, 0.0, 1.01422], [1.755493, 0.0, 5.715107], [5.208152, 0.0, 10.43328], [5.747464, 1.5115, 1.237278], [9.145548, 1.5115, 5.972628], [12.614374, 1.5115, 10.731352], [8.33474, 0.0, 1.258413], [11.705403, 0.0, 5.990467], [15.13594, 0.0, 10.704809], [0.73921, 1.5115, 1.285676], [4.242315, 1.5115, 5.982086], [7.69263, 1.5115, 10.726629], [10.096935, 0.0, 3.419535], [13.517124, 0.0, 8.127162], [16.730205, 0.0, 12.957159], [2.525841, 1.5115, 3.528165], [5.966436, 1.5115, 8.257664], [9.417821, 1.5115, 12.997579], [5.00592, 0.0, 3.829915], [8.427337, 0.0, 8.552714], [11.941706, 0.0, 13.236433], [12.558895, 1.5115, 3.665419], [15.977086, 1.5115, 8.4084], [4.632569, 1.5115, 13.12985], [14.893939, 0.0, 3.72547], [3.662199, 0.0, 8.439425], [7.054754, 0.0, 13.170175], [7.325304, 1.5115, 3.688229], [10.750428, 1.5115, 8.433059], [14.352418, 1.5115, 13.222019], [5.028816, 0.0, 0.013969], [8.446197, 0.0, 4.743262], [11.901729, 0.0, 9.500116], [18.270987, 1.5115, 28.027751], [1.139967, 1.5115, 4.711086], [4.57923, 1.5115, 9.474275], [13.174754, 0.0, 4.726466], [16.613461, 0.0, 9.442187], [5.319019, 0.0, 14.14926], [5.639685, 1.5115, 4.768848], [9.065056, 1.5115, 9.491069], [12.624471, 1.5115, 14.149312], [14.572694, 0.0, 1.885651], [3.393401, 0.0, 6.572047], [6.831127, 0.0, 11.296615], [7.445915, 1.5115, 1.836473], [10.840248, 1.5115, 6.58381], [14.315778, 1.5115, 11.3592], [3.395372, 0.0, 2.968579], [6.81809, 0.0, 7.657203], [10.280742, 0.0, 12.397575], [10.940998, 1.5115, 2.823546], [14.37475, 1.5115, 7.537607], [2.959457, 1.5115, 12.364453], [13.605214, 0.0, 15.154031], [17.097391, 0.0, 19.799382], [5.846932, 0.0, 24.393186], [6.326968, 1.5115, 15.171814], [9.714394, 1.5115, 19.787399], [13.157044, 1.5115, 24.341027], [8.652798, 0.0, 15.136605], [12.043907, 0.0, 19.76969], [15.459357, 0.0, 24.386698], [15.973818, 1.5115, 15.136564], [4.778353, 1.5115, 19.757532], [8.179821, 1.5115, 24.333733], [3.830632, 0.0, 15.381602], [7.329011, 0.0, 19.981061], [10.765982, 0.0, 24.594612], [11.21621, 1.5115, 15.391815], [14.584651, 1.5115, 20.021348], [18.001999, 1.5115, 24.610758], [5.538972, 0.0, 17.608837], [8.978161, 0.0, 22.222219], [12.631717, 0.0, 26.737079], [12.82964, 1.5115, 17.633072], [16.254342, 1.5115, 22.230772], [19.66659, 1.5115, 26.823766], [15.386391, 0.0, 17.771266], [18.830836, 0.0, 22.387249], [7.514213, 0.0, 27.041836], [8.091582, 1.5115, 17.845715], [11.532581, 1.5115, 22.441512], [15.070411, 1.5115, 27.066301], [10.432248, 0.0, 17.823801], [13.861205, 0.0, 22.440953], [17.337676, 0.0, 27.047636], [17.833041, 1.5115, 17.815222], [6.60907, 1.5115, 22.41152], [9.857078, 1.5115, 26.946865], [15.300387, 0.0, 14.205439], [4.111061, 0.0, 18.819718], [7.522616, 0.0, 23.397196], [7.98954, 1.5115, 14.178712], [11.380585, 1.5115, 18.825744], [14.809479, 1.5115, 23.394187], [8.759635, 0.0, 18.781109], [12.191101, 0.0, 23.397267], [15.690323, 0.0, 28.030192], [16.077565, 1.5115, 18.776341], [19.519802, 1.5115, 23.388101], [8.154467, 1.5115, 28.064991], [10.308141, 0.0, 15.936439], [13.692608, 0.0, 20.576703], [17.122571, 0.0, 25.1884], [17.622846, 1.5115, 15.950698], [6.437948, 1.5115, 20.54618], [9.83346, 1.5115, 25.094781], [13.694897, 0.0, 17.023158], [17.143192, 0.0, 21.665299], [5.876111, 0.0, 26.258738], [6.433592, 1.5115, 17.041816], [9.866159, 1.5115, 21.657805], [13.482094, 1.5115, 26.170365]]}}, "run_times": ["r²SCAN relaxation of a strained layer in the DFT code (20 atoms): 31 s on 16 vCPUs (AMD EPYC).", "r²SCAN bands and permittivity of a strained layer in the DFT code (20 atoms): 127 s on 16 vCPUs (AMD EPYC).", "r²SCAN, HSE06, dielectric-dependent hybrid and spin–orbit levels of a strained layer in the DFT code (20 atoms): 62 s on 16 vCPUs (AMD EPYC).", "r²SCAN relaxation of a strained layer in the DFT code (20 atoms): 37 s on 16 vCPUs (AMD EPYC).", "r²SCAN bands and permittivity of a strained layer in the DFT code (20 atoms): 61 s on 16 vCPUs (AMD EPYC).", "r²SCAN, HSE06, dielectric-dependent hybrid and spin–orbit levels of a strained layer in the DFT code (20 atoms): 37 s on 16 vCPUs (AMD EPYC).", "r²SCAN relaxation of the superlattice (120 atoms): 108 s on 16 vCPUs (AMD EPYC)."]}